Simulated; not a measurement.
{"formula": "Rb2MnP4O12", "space_group": "P2_1/c", "property": "refractive index and optical absorption", "method": {"name": "r²SCAN+U by independent particles, moved to HSE06's gap, without excitons, local fields, phonons or spin–orbit coupling", "program": "dft", "known_error": "We have no test on magnets, and in our tests on 54 other crystals with direct gaps over 1.2 eV, it missed the refractive index measured below the gap by 3% on average."}, "notes": ["In a magnet one shift for all transitions is crude, and those within an ion's own shell, which colour many such crystals, are missing.", "The onsets share the error of HSE06's gap. We have no test on such salts of divalent manganese, and in our tests on ten ionic halides without moments, to which it gave 4 to 6 eV, HSE06 was 1.1 to 2.6 eV narrower than the measured band gap.", "The remaining notes are on the crystal's structure and ground state.", "In our tests on oxides of divalent Mn or Ni, the gap in r²SCAN with a U was mostly too narrow, by up to 1.8 eV.", "r²SCAN+U can choose the wrong magnetic order, or give one to a crystal that really has none."], "caution": "The crystal's structure or ground state is in some doubt; see the notes after the results.", "values": {"refractive_index_at_long_wavelengths": 1.56, "electronic_permittivity": 2.44, "refractive_index_at_589_nm": 1.57, "refractive_index_at_589_nm_by_polarisation": {"nearly perpendicular to the ab plane": 1.56, "at 9° from a": 1.57, "along b": 1.58}, "birefringence_at_long_wavelengths": 0.017, "birefringence_at_589_nm": 0.018, "abbe_number": 76, "onset_of_direct_absorption_at_1_per_μm_eV": 6.7, "onset_above_band_gap_eV": 1.13, "onset_of_direct_absorption_at_10_per_μm_eV": 8.27, "direct_absorption_at_589_nm_per_μm": 0, "efficiency_of_an_ideal_solar_cell_0.5_μm_thick_by_direct_absorption_percent": 0.0}, "structure": {"cell": {"a": 7.83, "b": 13.077, "c": 12.321, "beta": 116.11}, "sites": [["Rb", "4e", 0.0614, 0.118, 0.1364], ["Rb", "4e", 0.4335, 0.1366, 0.8393], ["Mn", "4e", 0.244, 0.1498, 0.483], ["P", "4e", 0.0799, 0.5899, 0.9125], ["P", "4e", 0.117, 0.6858, 0.7039], ["P", "4e", 0.4271, 0.6679, 0.3393], ["P", "4e", 0.4462, 0.5676, 0.1283], ["O", "4e", 0.0572, 0.2487, 0.3389], ["O", "4e", 0.0708, 0.0207, 0.382], ["O", "4e", 0.0964, 0.1436, 0.6002], ["O", "4e", 0.1231, 0.5993, 0.6283], ["O", "4e", 0.1709, 0.6523, 0.84], ["O", "4e", 0.2381, 0.6117, 0.0466], ["O", "4e", 0.3027, 0.7455, 0.2326], ["O", "4e", 0.3245, 0.6257, 0.4051], ["O", "4e", 0.382, 0.2163, 0.091], ["O", "4e", 0.4098, 0.1402, 0.3764], ["O", "4e", 0.4551, 0.0435, 0.606], ["O", "4e", 0.4528, 0.5755, 0.2603]], "relaxed_in": "r²SCAN+U (U = 1.7 eV on Mn)", "starting_structure": "a calculated one from the Materials Project"}, "ground_state": {"method": "r²SCAN+U", "program": "dft", "energy_above_hull_meV_per_atom": 0, "magnetic_order": "antiferromagnetic", "kind_of_order_is_decided_in_this_method": false}, "notes_on_the_results": {"notes": ["Every transition is moved up by 1.01 eV, which makes the least direct gap 5.57 eV, as in HSE06. That is also its band gap, to within 0.02 eV.", "The transition across r²SCAN+U's least direct gap, at Γ, is forbidden or nearly so: its Kane energy 2|p|²/m is under 0.01 eV. The first transition at that point whose mean Kane energy is 1 eV or more lies 2.90 eV higher.", "Direct absorption that is under 1 per μm, but can still matter in a thick piece, begins at the least direct gap of 5.57 eV.", "Some polarisation reaches 1 per μm at 6.68 eV, and at 7.08 eV all of them do, a spread of 0.40 eV. The first polarisation lies along b and the last at 18° from c, 90° apart. In between, the strongest absorption falls back to 1.2 per μm, at 6.98 eV.", "Up to 13 eV, the mean ε₂, smoothed by 0.1 eV, has a peak of 2.6 at 11.3 eV.", "The remaining notes are on the crystal's structure and ground state.", "The magnetic order is undecided, since the lowest states are too close to rank with confidence.", "The gap depends on the order: in r²SCAN+U and on the same k-points, another state, with a net moment of 2.5 μB per formula unit, has a gap that is 0.08 eV narrower."]}, "run_times": {"this_property": ["HSE06 single point with band energies (76 atoms, 4 k-points, bands at 7 k-points, spin-polarised): 5.1 min on 32 vCPUs (Intel Xeon).", "r²SCAN+U single point with independent-particle optics (76 atoms, 45 k-points, 506 bands, k·p interpolation between the k-points, spin-polarised): 14 min on 16 vCPUs (Intel Xeon).", "r²SCAN+U single point with independent-particle optics (76 atoms, 45 k-points, 1 k-point for the optics, 166 empty bands, spin-polarised): 13 min on 16 vCPUs (Intel Xeon).", "Together these used 10 vCPU-hours."]}}